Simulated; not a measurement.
{"material": "amorphous Zn₄₁Sn₂₅W₂₀Ga₁₄ oxide", "family": "amorphous oxide semiconductors", "design": {"base": "Zn", "second": "Ga", "second_percent": 14, "third": "Sn", "third_percent": 25, "fourth": "W", "fourth_percent": 20}, "nominal_atomic_percent": {"Ga": 5.15, "O": 63.24, "Sn": 9.19, "W": 7.35, "Zn": 15.07}, "method": "One cell of this glass, which learned potentials quenched from the melt and DFT then relaxed. One cell's values scatter about the glass's. Springs kept the hot anions from pairing. So fast a quench leaves more disorder than a real glass has, and the composition may really crystallise or unmix. VASP then calculated the cells in r²SCAN+rVV10 at one k-point, without spin. A cell counts as relaxed if no force is over 0.15 eV/Å. A learned potential proposes how the ions follow a strain or a field, and directions in which it slides are pinned. That can leave one cell's modulus a fifth too high. The moduli are Voigt's averages, an upper bound. Neighbours are counted within 1.32 times the cation's usual distance to its three nearest anions, and their means are over the cations. The mean bond length averages each kind of bond's median. The formation energy is from the elements' crystals and molecules, whose runs had their own cutoff and k-meshes, with no correction. The electrons' responses are plain r²SCAN's. ε∞ is from our DFT code, by perturbation theory on a 3×3×3 mesh, with the cells as VASP had relaxed them. The ions' part of κ is VASP's, with Born charges from a finite field at one k-point. The spectrum is VASP's, of independent electrons on a 3×3×3 mesh, with the empty bands raised by HSE06's shift. Tauc's line is fitted where α is 30,000 to 200,000 per cm, and no gap is given where it ends well below the cells' lowest transitions. The index is at 633 nm, from our DFT code's ε∞, with that spectrum's dispersion.", "check_against_measurements": {"summary": "Against measurements on dense films and bulk glasses of oxides and oxynitrides, this method's mean error, and its root-mean-square error in a change, were: density 1% low and 5% (45 cases); Young's modulus 18% low and 21% (29 cases); index 1% high and 3% (34 cases); dielectric constant κ 3% low and 37% (76 cases); Tauc gap 13% low and 23% (31 cases, and 1 with no value). Over amorphous materials of all sorts, they were 1% high and 2% for 50 bond lengths, and 1% high and 13% for 53 coordination numbers. No formation energy or thermal conductivity was compared. Those cases had ε∞ from VASP's finite field at one k-point, so the index and κ with our DFT code's ε∞ haven't been compared with measurements.", "properties": {"density": {"bar": "met", "least_change_taken_as_resolved": "12%"}, "Young's modulus": {"bar": "missed, with an error in a change of 21% (23% among films), against a bar of 11% and 64% for predicting no change", "least_change_taken_as_resolved": "26%"}, "refractive index": {"bar": "missed, with an error in a change of 4.1% among films, against a bar of 3.5% and 19% for predicting no change", "least_change_taken_as_resolved": "7%"}, "dielectric constant κ": {"bar": "missed, with an error in a change of 37% (45% among films), against a bar of 15% and 90% for predicting no change", "least_change_taken_as_resolved": "57%"}, "mean bond length": {"bar": "missed, with an error in a change of 2.7% among films, against a bar of 2% and 22% for predicting no change", "least_change_taken_as_resolved": "4%"}, "mean coordination number": {"bar": "missed, with an error in a change of 13% (15% among films), against a bar of 10% and 69% for predicting no change", "least_change_taken_as_resolved": "17%"}}}, "atoms_in_the_cell": {"Ga": 6, "O": 63, "Sn": 9, "W": 7, "Zn": 15}, "density_g_per_cm3": 5.931, "youngs_modulus_gpa": 79.835, "mean_coordination": 4.838, "mean_bond_length_angstrom": 1.964, "formation_energy_ev_per_atom": -1.865, "static_dielectric_constant": 10.807, "refractive_index": 1.974, "tauc_gap_ev": 3.38, "bulk_modulus_gpa": 63.75, "shear_modulus_gpa": 30.913, "electronic_dielectric_constant": 3.742, "hse06_gap_between_levels_at_gamma_ev": 3.056, "failures": [], "structure_from_the_learned_potential": {"cubic_cell_side_angstrom": 11.026, "positions_angstrom": {"Ga": [[7.355, 10.99, 9.742], [2.32, 8.176, 6.592], [5.205, 8.438, 2.017], [10.777, 7.596, 2.071], [7.779, 9.874, 1.691], [2.28, 10.032, 9.411]], "O": [[10.876, 1.765, 3.883], [9.355, 6.365, 2.267], [10.951, 4.587, 4.505], [5.703, 0.819, 9.983], [3.112, 3.305, 5.396], [4.426, 6.931, 1.202], [9.971, 6.712, 5.93], [4.84, 3.725, 10.597], [10.329, 10.221, 4.79], [5.848, 8.06, 3.714], [8.606, 3.312, 3.222], [3.388, 0.728, 4.773], [1.89, 6.362, 5.871], [4.023, 7.258, 6.918], [7.461, 5.616, 4.725], [0.152, 2.521, 9.719], [8.891, 9.052, 6.567], [8.199, 0.352, 2.722], [3.357, 3.885, 2.254], [2.925, 8.645, 4.813], [0.407, 10.273, 9.501], [7.816, 2.864, 6.212], [0.62, 8.218, 0.566], [2.48, 5.53, 10.825], [8.255, 1.507, 10.074], [6.204, 9.006, 9.016], [5.803, 10.146, 1.43], [9.648, 8.134, 9.032], [5.985, 9.622, 6.191], [5.515, 4.54, 6.511], [8.632, 8.279, 4.16], [3.135, 8.54, 10.171], [7.15, 8.08, 1.528], [4.899, 6.358, 9.434], [3.405, 9.122, 2.076], [6.809, 3.554, 8.827], [6.734, 5.435, 2.028], [4.268, 5.831, 4.23], [8.173, 10.443, 8.224], [2.857, 0.272, 10.712], [5.674, 2.779, 3.98], [2.921, 9.536, 7.785], [8.231, 9.839, 10.888], [0.552, 6.211, 8.418], [0.448, 8.81, 6.654], [10.46, 0.782, 7.379], [10.266, 5.538, 10.766], [3.266, 4.41, 8.212], [0.326, 7.887, 3.834], [9.079, 5.243, 8.033], [1.138, 10.535, 2.688], [9.698, 9.292, 1.945], [8.3, 3.514, 0.492], [3.352, 0.99, 2.215], [10.637, 0.751, 1.03], [0.316, 3.528, 7.043], [5.942, 1.974, 1.325], [2.157, 1.48, 7.931], [0.098, 3.661, 1.749], [7.928, 6.42, 10.178], [7.04, 7.235, 7.098], [5.289, 1.678, 7.094], [1.625, 6.445, 2.223]], "Sn": [[7.487, 6.917, 3.25], [3.721, 2.495, 3.668], [2.548, 7.602, 0.776], [8.392, 5.429, 0.766], [6.684, 2.663, 10.612], [10.215, 9.847, 7.932], [4.634, 0.536, 0.677], [10.221, 0.004, 2.981], [2.813, 10.248, 3.642]], "W": [[10.362, 3.399, 3.373], [7.121, 8.986, 7.32], [3.877, 4.992, 9.753], [0.488, 2.092, 8.03], [6.371, 3.089, 7.14], [10.164, 8.378, 5.119], [9.982, 6.311, 9.138]], "Zn": [[5.874, 4.607, 4.537], [1.748, 4.626, 1.484], [1.553, 0.596, 1.072], [2.351, 6.671, 4.015], [3.434, 1.697, 6.515], [4.365, 8.172, 8.609], [3.485, 5.148, 6.222], [9.782, 2.206, 0.026], [7.114, 2.009, 2.928], [7.261, 8.118, 10.468], [4.698, 5.333, 2.273], [8.244, 5.843, 6.407], [0.346, 5.371, 6.394], [10.385, 9.811, 0.097], [4.838, 7.662, 5.25]]}}, "structure_relaxed_by_dft": {"cubic_cell_side_angstrom": 11.006, "positions_angstrom": {"Ga": [[7.301, 10.947, 9.72], [2.312, 8.156, 6.577], [5.201, 8.401, 1.988], [10.771, 7.569, 2.055], [7.77, 9.844, 1.687], [2.275, 10.078, 9.372]], "O": [[10.875, 1.767, 3.871], [9.343, 6.34, 2.288], [10.936, 4.594, 4.485], [5.657, 0.833, 9.959], [3.078, 3.287, 5.415], [4.405, 6.9, 1.177], [9.943, 6.691, 5.929], [4.899, 3.81, 10.666], [10.325, 10.206, 4.788], [5.84, 8.044, 3.697], [8.573, 3.307, 3.217], [3.361, 0.714, 4.779], [1.888, 6.345, 5.859], [4.023, 7.256, 6.912], [7.441, 5.619, 4.746], [0.143, 2.519, 9.718], [8.869, 9.037, 6.544], [8.181, 0.34, 2.734], [3.304, 3.868, 2.258], [2.911, 8.61, 4.785], [0.394, 10.287, 9.47], [7.841, 2.886, 6.194], [0.615, 8.22, 0.533], [2.481, 5.56, 10.778], [8.225, 1.479, 10.078], [6.193, 9.046, 9.008], [5.794, 10.115, 1.4], [9.615, 8.127, 9.008], [5.97, 9.552, 6.15], [5.499, 4.507, 6.487], [8.62, 8.28, 4.146], [3.141, 8.589, 10.151], [7.146, 8.041, 1.519], [4.931, 6.411, 9.413], [3.4, 9.102, 2.057], [6.765, 3.512, 8.8], [6.721, 5.417, 2.037], [4.244, 5.814, 4.21], [8.159, 10.442, 8.192], [2.835, 0.319, 10.696], [5.643, 2.765, 3.984], [2.905, 9.552, 7.741], [8.229, 9.815, 10.862], [0.584, 6.238, 8.412], [0.434, 8.799, 6.652], [10.434, 0.801, 7.357], [10.283, 5.57, 10.787], [3.33, 4.391, 8.227], [0.328, 7.857, 3.834], [9.092, 5.204, 8.058], [1.132, 10.503, 2.676], [9.684, 9.264, 1.949], [8.289, 3.514, 0.475], [3.348, 0.988, 2.224], [10.608, 0.75, 1.039], [0.36, 3.533, 7.04], [5.937, 1.951, 1.334], [2.171, 1.442, 7.959], [0.076, 3.648, 1.717], [7.937, 6.393, 10.156], [7.052, 7.204, 7.142], [5.312, 1.612, 7.036], [1.601, 6.444, 2.192]], "Sn": [[7.481, 6.9, 3.261], [3.688, 2.493, 3.683], [2.538, 7.609, 0.748], [8.383, 5.42, 0.78], [6.673, 2.653, 10.605], [10.185, 9.848, 7.915], [4.615, 0.536, 0.68], [10.201, 11.006, 2.983], [2.805, 10.22, 3.629]], "W": [[10.335, 3.399, 3.358], [7.116, 8.964, 7.304], [3.926, 5.033, 9.757], [0.503, 2.089, 8.031], [6.366, 3.051, 7.1], [10.151, 8.359, 5.118], [9.989, 6.309, 9.141]], "Zn": [[5.861, 4.606, 4.512], [1.721, 4.623, 1.43], [1.54, 0.619, 1.082], [2.327, 6.631, 3.991], [3.43, 1.665, 6.521], [4.355, 8.214, 8.583], [3.479, 5.132, 6.234], [9.753, 2.197, 0.042], [7.091, 1.981, 2.957], [7.258, 8.091, 10.436], [4.676, 5.296, 2.247], [8.236, 5.779, 6.43], [0.345, 5.362, 6.389], [10.355, 9.801, 0.09], [4.816, 7.651, 5.227]]}}, "run_times": ["r²SCAN response to a field in our DFT code, 4 runs (98 to 100 atoms): 30 to 33 s each on one H100."]}